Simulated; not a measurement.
{"formula": "NiCu3", "space_group": "Pm-3m", "property": "plasma frequency and Fermi velocity", "method": {"name": "r²SCAN", "program": "The DFT code and BoltzTraP2 26.3.1", "known_error": "In our tests on 28 metals, its plasma frequencies missed the measured ones by 13% in the median and were mostly too high, most of all in the magnets Fe and FeSn, at 1.7 and 2.6 times the measured."}, "notes": ["BoltzTraP2 interpolated the bands from 385 irreducible k-points. The sums over the Fermi surface are at 300 K, without spin–orbit coupling. The plasma frequency is Drude's, unscreened. All electrons are taken to have one mean free path λ, which isn't calculated. Correlations that make electrons heavier are left out."], "structure": {"cell": {"a": 3.544}, "sites": [["Ni", "1a", 0, 0, 0], ["Cu", "3c", 0, 0.5, 0.5]], "relaxed_in": "r²SCAN", "starting_structure": "an ordered model of a disordered alloy, made by putting other elements into a structure from the Materials Project or the Crystallography Open Database and relaxing it with the learned potential PET-OMat"}, "values": {"plasma_frequency_eV": 6.24, "rms_fermi_velocity_1e5_m_per_s": 6.02, "resistivity_times_mean_free_path_1e-16_ohm_m2": 7.91}, "ground_state": {"method": "r²SCAN", "program": "dft", "energy_above_hull_meV_per_atom": 32, "magnetic_order": "none"}, "notes_on_the_results": {"notes": ["The remaining notes are on the crystal's structure and ground state.", "Another structure of this formula, one built by analogy with a form of PdCu₃, in space group P4/mmm, lies 6 meV per atom below the crystal."]}, "run_times": {"this_property": ["r²SCAN single point with band energies, 5 runs (4 atoms, 11×11×11 k-mesh): from 6 s (bands at 70 k-points) to 8 s (bands at 320 k-points) on 4 vCPUs (AMD EPYC), summing to 36 s.", "BoltzTraP2, band interpolation and Boltzmann transport, 3 runs (4 atoms, 8 bands): from 12 s (385 irreducible k-points) to 16 s (168 irreducible k-points) on 4 vCPUs (AMD EPYC), summing to 42 s.", "Together these used 5.2 vCPU-minutes."]}}